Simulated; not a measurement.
{"formula": "Sc4In2O9", "space_group": "P-3c1", "property": "point defect", "of": {"defect": "interstitial O"}, "method": {"name": "r²SCAN supercell at one k-point, searched from several starting structures in PBEsol, relaxed in VASP, given its energies by single points in our DFT code, corrected for its size, and set against HSE06's band edges", "program": "VASP 6.6.1 for the supercells' structures, with our DFT code for their energies, our DFT code for the band edges and the permittivity, and pydefect 0.10.1 for the correction", "known_error": "This sort of defect wasn't checked systematically, but donors' levels deeper than 0.1 eV were 0.4 eV from measured ones on average, and anion vacancies' 0.6 eV; formation energies were 0.5 eV off for Schottky and Frenkel pairs, nearly all in halides, and a like calculation of neutral oxygen vacancies was 0.8 eV off. All those tests but the oxygen vacancies' had VASP's energies for the supercells, and not our DFT code's. The cells weren't relaxed again in our DFT code, which would usually change the energies only slightly. A capture's relaxation and emission peak are more sensitive to that."}, "notes": ["Charges from +2 to −2 were calculated, in a supercell of 120 atoms whose images lie 10.8 Å apart. There, at one mean-value k-point, away from Γ, VASP relaxed 19 defect structures with PBEsol, and then, with r²SCAN, the best at each charge that the defect held. A relaxation stops, often at its first step in the second functional, once it is predicted to gain under 4 meV more in the first or 8 meV in the second, and that gain is counted. One that runs out of steps may have up to 50 meV left. The size correction (after Kumagai and Oba) uses a static permittivity of 15.8 to 17.3 by axis.", "The remaining notes are on the crystal's structure and ground state.", "The gap in r²SCAN is typically 20 to 30% too narrow, by our tests."], "caution": "Some of these results are doubtful; see the notes after them.", "structure": {"cell": {"a": 5.382, "c": 14.412}, "sites": [["Sc", "4d", "1/3", "2/3", 0.022], ["Sc", "4d", "1/3", "2/3", 0.3116], ["In", "4c", 0, 0, 0.1426], ["O", "6f", 0.3069, 0, 0.25], ["O", "12g", 0.0339, 0.3764, 0.9177]], "relaxed_in": "r²SCAN", "starting_structure": "a calculated one from the Alexandria database"}, "values": {"host_band_gap_eV": 5.43, "stable_charges": [2, 1, 0, -2], "transition_levels": [{"charges": "+2/+1", "above_valence_band_eV": 0.41, "below_conduction_band_eV": 5.02}, {"charges": "+1/0", "above_valence_band_eV": 0.9, "below_conduction_band_eV": 4.52}, {"charges": "0/-2", "above_valence_band_eV": 2.84, "below_conduction_band_eV": 2.58}], "formation_energy_with_fermi_level_at_valence_band_top_eV": {"+2": 1.06, "+1": 1.47, "0": 2.37, "-1": 5.49, "-2": 8.05}, "formation_energy_with_fermi_level_in_mid_gap_eV": 2.37, "growth_for_these_energies": {"favours_the_defect": "most", "chemical_potentials_from_elements_at_0_K_eV": {"O": -1.1}, "in_equilibrium_with": ["the phases into which the crystal would decompose, in its place", "O₂ gas at 1000 K and 1 bar"]}, "opposite_growth": {"chemical_potentials_from_elements_at_0_K_eV": {"O": -3.07}, "in_equilibrium_with": ["the phases into which the crystal would decompose, in its place", "solid In₂O₃ from the Materials Project", "solid InO from Alexandria"], "adds_to_formation_energy_eV": 1.97}, "unpaired_electrons": {"+2": 2, "+1": 1, "0": 0, "-2": 0}, "capture_of_a_carrier": {"charge_before": -1, "captures": "electron", "zero_phonon_line_eV": 2.86, "relaxation_energy_eV": 1.7, "mean_phonon_energy_meV": null, "huang_rhys_factor": null, "classical_barrier_to_nonradiative_capture_eV": null, "emission_peak_if_radiative_eV": 1.16, "emission_width_at_300_K_eV": 0.86}}, "ground_state": {"method": "r²SCAN", "program": "our DFT code", "energy_above_hull_meV_per_atom": 45, "magnetic_order": "none"}, "notes_on_the_results": {"notes": ["Aligned by the mean electrostatic potential, HSE06's valence-band top lies 0.68 eV below r²SCAN's, and its conduction-band bottom 0.30 eV above r²SCAN's, whose gap is 4.44 eV with the supercell's settings. Unless it is said below, a deep level stays put while those edges move, so its depth changes by that edge's shift.", "The formation energies and levels are from single points in our DFT code with r²SCAN, at the same k-point, on the structures that VASP relaxed: the perfect cell's and the defect's at charges of +2, +1, 0, −1 and −2. The elements' energies are our DFT code's too, as the chemical potentials are. The structures, the spins, the orbitals that decide which states count and the relaxation that follows a capture are VASP's. So are r²SCAN's own gap and band edges above, and the energy by which the perfect crystal traps a carrier, which therefore compares only roughly with the energies here.", "The level (0/−2) takes more than one electron at once (negative U), and there the charge −1 lies 0.28 eV higher.", "At a charge of −2, it has 3 Sc at 2.09 to 2.17 Å, 1 In at 2.25 Å and 3 O at 2.39 to 2.50 Å, and one O atom has moved 1.2 Å away from it. At a charge of 0, it has 1 O at 1.50 Å, and one O atom has moved 0.8 Å away from it. At a charge of +1, with one unpaired electron and 60% of the atoms' spin on three O, it has 1 O at 1.44 Å, and one O atom has moved 0.8 Å away from it. At a charge of +2, with two unpaired electrons and 52% of the atoms' spin on two O, it has 1 O at 1.38 Å.", "These energies put the crystal 45 meV per atom above its competing phases of other formulas, so it is taken as level with them, which narrows the chemical potentials' range or fixes them. From its element at 0 K, whatever else that would form, it costs 1.10 eV less.", "At a charge of −1 the defect can capture an electron from the conduction-band bottom, which frees 2.86 eV. The atoms then move, and give 1.70 eV to phonons, so the emission peaks at 1.16 eV. Of that relaxation, 0.31 eV is the correction for the cell's size, mostly for the ions' polarisation beyond it. The motion and its forces are only those within the cell. By the forces that set off that motion, the phonons' mean energy is 68 meV, and so the Huang–Rhys factor is 25. That makes the band 0.80 eV wide at half its height in the cold, and 0.86 eV at 300 K. The two states' parabolas cross 0.20 eV up, which is the classical barrier to capture without light. Any error in HSE06's gap passes into these energies. This capture is at the level (−1/−2), 2.57 eV above the valence-band top and 2.86 eV below the conduction-band bottom. That isn't among the levels above, since the state at a charge of −1 misses being stable by 0.28 eV where it comes nearest. In that state, with one unpaired electron and 84% of the atoms' spin on two O, it has 2 O at 2.03 to 2.44 Å, 2 Sc at 2.09 to 2.18 Å and 1 In at 2.20 Å, and one O atom has moved 1.0 Å away from it. The atoms' path between the two charges isn't known, so the phonons' energy, the Huang–Rhys factor and the barrier can't be trusted. The electron is taken from its band's edge, though by this method it first traps itself in this crystal, by perhaps 0.29 eV, which would lower the zero-phonon line by as much. In our tests in GaN, this method's emission peaks were 0.15 to 0.9 eV too low.", "O₂ is taken as no richer than at 1000 K and 1 bar, and all else is at 0 K. With the Fermi level less than 1.40 eV below the conduction-band bottom its energy is below zero, so it would form until it had pushed the Fermi level back.", "The level (+2/+1) lies inside r²SCAN's own valence band, and would leave the gap if it moved with that edge to HSE06's. By this method, the last hole at a charge of +2 is bound hardly more deeply, if at all, than one that traps itself in the perfect crystal, which gains 0.41 eV with its self-interaction avoided. So it may belong or pass to the host, and that charge may not be stable. Each charge's spin was chosen at a k-point that splits degenerate levels, and in PBEsol unless another came close there, so a higher one may be the true one. Only its likeliest places were calculated, so a lower one may have been missed. Only the nearest neighbours are listed, so longer bonds may be left out. HSE06 often makes so wide a gap too narrow, by a few tenths of an eV or, in the widest, by over 2 eV, so levels may lie further from one edge or both than is given, and one just inside the true gap may be missed. The edges' error also passes into the formation energies of charged states, and of those with a shallow or localised carrier."]}, "run_times": {"this_property": ["Our DFT code, r²SCAN single point, 7 runs: from 14 s (30 atoms, 36 k-points) to 3.6 min (121 atoms, 1 k-point, spin-polarised, charged cell) on 4 vCPUs (Intel Xeon), summing to 14 min.", "Our DFT code, HSE06 single point (30 atoms, 36 k-points): 87 s on 16 vCPUs (AMD EPYC).", "Our DFT code, r²SCAN single point with band energies (30 atoms, 72 k-points, bands at 4 k-points): 19 s on 4 vCPUs (AMD EPYC).", "Our DFT code, r²SCAN DFPT Γ-point phonons, permittivity and Born charges with their ground state (30 atoms, 36 k-points, further k-points of its own for the field's response): 64 s on 16 vCPUs (AMD EPYC).", "pydefect, finite-size charge corrections, 18 runs: 2 s each on 4 vCPUs, summing to 36 s.", "Its runs, timed or not, include those on the perfect crystal, and any on an element, but not those behind its hull of competing phases."]}}